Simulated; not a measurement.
{"formula": "HfZr2N3", "space_group": "Immm", "property": "relaxed structure and formation energy", "method": {"name": "r²SCAN", "program": "dft", "known_error": "On compounds other than oxides and halides in our tests, it missed measured formation enthalpies by 0.06 eV per atom and volumes by 1.6% on average. Its competing phases and elements may have used any of our builds. Put on one zero, their energies agreed within 0.13 meV per atom in nine of ten, but about one magnetic run in fifty ended in another state."}, "notes": ["A learned potential took the relaxation's first steps, and DFT finished it. No distortion of lower symmetry was looked for, except any that an order of spins or orbitals brings, so the crystal may be unstable against one.", "The values with spin–orbit coupling rest on a further run, with no atom moved. All the others leave it out.", "The hull is built from a list of measured and predicted phases of these elements, in the same method. Most of those were relaxed by a learned potential and then loosely by DFT, which in a few left the potential's cell as it was.", "In our tests the cohesive energies of 22 transition metals missed by 0.4 eV per atom on average, and a compound carries its elements' errors in proportion.", "The states at the Fermi level are averaged over about 0.1 eV.", "A label such as N1 counts that element's sites, in the structure's order.", "The formation energy is relative to hcp Hf, ω-Zr (lower in r²SCAN than its usual form) and N₂ molecules.", "Our list of phases has no other structure of this formula, so none was compared."], "structure": {"cell": {"a": 3.225, "b": 4.563, "c": 9.709}, "sites": [["Hf", "2a", 0, 0, 0], ["Zr", "4i", 0, 0, 0.3315], ["N", "2d", 0.5, 0, 0.5], ["N", "4j", 0.5, 0, 0.1608]], "relaxed_in": "r²SCAN", "before_relaxation": {"source": "a calculated one from the Alexandria database", "space_group": "Immm", "cell": {"a": 3.253, "b": 4.577, "c": 9.756}, "sites": [["Hf", "2a", 0, 0, 0], ["Zr", "4i", 0, 0, 0.3313], ["N", "2d", 0.5, 0, 0.5], ["N", "4j", 0.5, 0, 0.1594]]}}, "values": {"formation_energy_eV_per_atom": -1.924, "energy_above_hull_meV_per_atom": 40, "cohesive_energy_eV_per_atom": 7.28, "band_gap_eV": 0.0, "states_at_fermi_level_per_eV_per_atom": 0.31, "unenhanced_sommerfeld_coefficient_mJ_per_K2_per_mol_of_atoms": 0.74, "density_g_per_cm3": 9.37, "volume_Å3_per_atom": 11.91, "magnetic_order": "none", "formation_energy_with_spin_orbit_eV_per_atom": -1.922, "band_gap_with_spin_orbit_eV": 0.0, "states_at_fermi_level_with_spin_orbit_per_eV_per_atom": 0.31, "dimensions_of_bonding": 3, "is_polar": false, "nearest_neighbours_Å": {"Hf–N": 2.24, "Zr–N": 2.28}, "neighbours": {"Hf": "6 N (4 at 2.24 and 2 at 2.28 Å), 10 Zr (2 at 3.22 and 8 at 3.24 Å) and 2 Hf at 3.22 Å [HfN₆ octahedron]", "Zr": "6 N (2 at 2.28, 2 at 2.30 and 2 at 2.31 Å), 7 Zr (4 at 3.21, 2 at 3.22 and 1 at 3.27 Å) and 5 Hf (1 at 3.22 and 4 at 3.24 Å) [ZrN₆ octahedron]", "N1": "2 Hf at 2.28 Å and 4 Zr at 2.30 Å", "N2": "2 Hf at 2.24 Å and 4 Zr (2 at 2.28 and 2 at 2.31 Å)"}, "lowest_mixture_of_other_formulas": [{"formula": "HfZrN2", "space_group": "P6_3/mmc", "share_of_atoms": 0.667, "formation_energy_eV_per_atom": -1.97, "structure_is_from": "Alexandria"}, {"formula": "ZrN", "space_group": "P6_3/mmc", "share_of_atoms": 0.333, "formation_energy_eV_per_atom": -1.953, "structure_is_from": "our own calculations"}], "energy_above_that_mixture_meV_per_atom": 40}, "notes_on_the_results": {"notes": ["Through its 6 N, Hf shares edges with 2 Hf and 10 Zr, and corners with 2 Hf (Hf–N–Hf 180°) and 4 Zr. Through its 6 N, Zr shares edges with 5 Hf and 7 Zr, and corners with 2 Hf and 4 Zr (Zr–N–Zr 176 to 180°).", "The ZrN in the mixture lies 16 meV per atom below a measured form, which is in space group Fm-3m (COD 1538058).", "The relaxed crystal is itself among the listed phases, one from Alexandria.", "No lower state came from starting with parallel spins."]}, "run_times": {"relaxation_and_ground_state": ["The learned potential PET-MAD, first guess at the structure, which DFT may not use (6 atoms): 10 s on 4 vCPUs (Intel Xeon).", "r²SCAN single point, 5 runs (6 atoms): from 7 s (128 k-points, spin-polarised) to 18 s (1,125 k-points) on 4 vCPUs (AMD EPYC), summing to 62 s.", "r²SCAN relaxation (6 atoms, 540 k-points, 6 steps): 23 s on 4 vCPUs (AMD EPYC).", "r²SCAN relaxation (6 atoms, 1,125 k-points, 4 steps): 9 s on 16 vCPUs (AMD EPYC).", "r²SCAN single point with band energies (6 atoms, 576 k-points, bands at 478 k-points): 10 s on 16 vCPUs (AMD EPYC).", "r²SCAN single point with density of states (6 atoms, 243 k-points, 1,944-point k-mesh for the density of states): 13 s on 4 vCPUs (AMD EPYC).", "r²SCAN+SOC single point with density of states (6 atoms, 243 k-points, 1,944-point k-mesh for the density of states): 12 s on 16 vCPUs (AMD EPYC).", "Together these used 15 vCPU-minutes."]}}